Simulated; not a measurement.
{"title": "H* + H* → H₂(g), at neighbouring atoms of two dimers in one row (Ge–H and Ge–H) on Si(001)-2×1, with its top two layers of Ge", "sort": "recombinative desorption", "process": "epitaxy on Si from the vapour, or its doping, pretreatment or contamination", "equation": "H* + H* → H₂(g)", "surface": "Si(001)-2×1, with its top two layers of Ge: rows of dimers, eight to a cell. It is clean but for the reacting site. The site is neighbouring atoms of two dimers in one row (Ge and Ge), which each bear H. In the equation, * marks a group on the surface.", "series": [{"series": "recombinative desorption, as the top layers change (reaction: H* + H* → H₂(g); crystal: Si; face: (001)-2×1; cover of the other sites: none; site: neighbouring atoms of two dimers in one row)", "what_changes": "the top layers", "here": "with its top two layers of Ge, at neighbouring atoms of two dimers in one row (Ge–H and Ge–H)"}, {"series": "recombinative desorption, as the site changes (reaction: H* + H* → H₂(g); crystal: Si; face: (001)-2×1; cover of the other sites: none; top layers: with its top two layers of Ge)", "what_changes": "the site", "here": "at neighbouring atoms of two dimers in one row (Ge–H and Ge–H)"}, {"series": "recombinative desorption, as the reaction changes (crystal: Si; face: (001)-2×1; cover of the other sites: none; site: neighbouring atoms of two dimers in one row; top layers: with its top two layers of Ge)", "what_changes": "the reaction", "here": "H* + H* → H₂(g), at neighbouring atoms of two dimers in one row (Ge–H and Ge–H)"}, {"series": "recombinative desorption, as the cover of the other sites changes (reaction: H* + H* → H₂(g); crystal: Si; face: (001)-2×1; top layers: with its top two layers of Ge; at neighbouring atoms of two dimers in one row (Ge–H and Ge–H))", "what_changes": "the cover of the other sites", "here": "none"}], "method": {"slab": "The slab has 7 atomic layers, and was built at the bulk's r²SCAN+rVV10 lattice constants. Its lowest two layers are held, as is the underside's ending of H. The top's reconstruction and cover were chosen, and weren't tested against others. For this record DFT relaxed all but the 64 held atoms of the slab's 146 (Ge₃₂Si₈₀H₃₄), in a periodic cell of 15.37 by 15.37 Å at 90° (2.36 nm²) that is 25 Å high.", "dft": "Plane-wave PAW DFT in our DFT code, with a cutoff of 510 eV (around which the plane waves fade out), the single k-point (0.25, 0.25), Gaussian smearing of 0.02 eV and a dipole correction. Each gas is one molecule in a box, at the same cutoff. Structures were converged on r²SCAN+rVV10's own forces, to 0.03 eV/Å unless a doubt says otherwise, by our optimiser, in which a learned potential only chooses the next point. Each energy is then a single point with a search for lower electronic states, magnetic ones included. The values in HSE06-D3(BJ), rev-vdW-DF2 and RPBE are such single points on r²SCAN+rVV10's structures, and not those methods' own minima or saddles. RPBE has no dispersion term, so can put a state that dispersion binds, as it does a large adsorbed molecule, far too high.", "search": "Paths were searched with the potential PET-MAD (PET-MAD-S 1.6, learned from r²SCAN without spin), with D3(BJ) added. From 1 choice of reacting atoms it relaxed 96 poses with the bonds half made, tried to climb from 2 of them to saddles, and drove the bonds from 10 other starts, and found 12 paths, repeats included. 3 of the lowest paths were then tried in DFT. The record gives one that runs downhill from the gas if there is one, and otherwise the lowest, preferring those without side reactions. Each saddle has a negative curvature in DFT, and was followed down on both sides. A lower path, or another reaction altogether, may exist.", "zero_point_terms": "They are harmonic, from the vibrations of 9 atoms at and around the reacting bonds, with all the others held. Each is for r²SCAN+rVV10's own states, and needn't suit a method whose value is between others."}, "known_errors": ["This sort of step missed our check against measurements. Against 6 measured barriers to the desorption of H₂ from Si, Ge and diamond, and of HCl and HBr from Ge, with zero-point terms added and the lowest of our mechanisms for each, r²SCAN+rVV10 was off by 0.33 eV on average (15% of their mean size), and too high in 4. On the same structures the error was 0.34 eV (15%) in HSE06-D3(BJ), 0.43 eV (19%) in rev-vdW-DF2, 0.49 eV (21%) in RPBE. Of 8 differences over 0.3 eV between those cases, r²SCAN+rVV10 had the right sign in 8, and was off by 0.63 eV (39%) on average. Most of the references rest on desorption peaks with an assumed prefactor, and are uncertain by about 15%. The largest misses, on diamond, are each for one mechanism. ", "In 94 random steps of this kind, a second search with two to four times the tries found a path more than 0.1 eV lower, or one with no barrier, in 6, where barriers averaged 1.0 eV. Six slower ones hadn't ended, and neither search can find a mechanism that wasn't among its routes.", "On our structures, mostly of non-metals, VASP's single points repeated 133 of r²SCAN+rVV10's barriers to 0.008 eV on average (1% of their mean size), and 159 reaction energies to 0.012 eV (1%). A finer k-mesh moved such values by under 0.01 eV on average (under 1%), and by 0.17 eV at most.", "Energies are electronic ones, extrapolated to no smearing, with no zero-point, thermal or entropy terms and no spin–orbit coupling. They hold for this slab and coverage, and the slab's size wasn't varied for this case."], "reacting_bonds": {"site_and_mechanism": "the two groups join and leave", "bonds_to_form": ["H145–H146"], "bonds_to_break": ["Ge11–H145", "Ge15–H146"]}, "outcome": "One saddle was found on the path.", "values": [{"quantity": "barrier", "definition": "The energy of the saddle less that of the surface before the step.", "eV": {"r²SCAN+rVV10": 1.41, "HSE06-D3(BJ)": 1.49, "rev-vdW-DF2": 1.18, "RPBE": 1.21}, "agreement": "The slab's 3 methods with dispersion span 0.31 eV, or 22% of r²SCAN+rVV10's value.", "zero_point_term_to_add_eV": {"r²SCAN+rVV10": -0.11}}, {"quantity": "reverse barrier", "definition": "The energy of the saddle less that of the path's end.", "eV": {"r²SCAN+rVV10": 0.54, "HSE06-D3(BJ)": 0.71, "rev-vdW-DF2": 0.67, "RPBE": 0.77}, "agreement": "The slab's 3 methods with dispersion span 0.17 eV, or 31% of r²SCAN+rVV10's value.", "zero_point_term_to_add_eV": {"r²SCAN+rVV10": -0.03}}, {"quantity": "reaction energy", "definition": "The energy of the products apart less that of the surface before the step. It's negative where the step releases energy. The surface after is the lowest of 3 relaxed forms.", "eV": {"r²SCAN+rVV10": 0.95, "HSE06-D3(BJ)": 0.9, "rev-vdW-DF2": 0.58, "RPBE": 0.4}, "agreement": "The slab's 3 methods with dispersion agree on the sign, and span 0.37 eV, or 39% of r²SCAN+rVV10's value. RPBE, without dispersion, has the same sign as r²SCAN+rVV10.", "zero_point_term_to_add_eV": {"r²SCAN+rVV10": -0.13}}, {"quantity": "reaction energy before anything leaves", "definition": "The energy of the path's end less that of the surface before the step.", "eV": {"r²SCAN+rVV10": 0.87, "HSE06-D3(BJ)": 0.78, "rev-vdW-DF2": 0.51, "RPBE": 0.44}, "agreement": "The slab's 3 methods with dispersion agree on the sign, and span 0.36 eV, or 41% of r²SCAN+rVV10's value. RPBE, without dispersion, has the same sign as r²SCAN+rVV10.", "zero_point_term_to_add_eV": {"r²SCAN+rVV10": -0.08}}, {"quantity": "desorption energy of what leaves", "definition": "The energy of the products apart less that of the path's end. It includes the surface's relaxation afterwards, and no barrier to it was searched for.", "eV": {"r²SCAN+rVV10": 0.08, "HSE06-D3(BJ)": 0.11, "rev-vdW-DF2": 0.07, "RPBE": -0.03}, "agreement": "The slab's 3 methods with dispersion agree on the sign, and span 0.04 eV.", "zero_point_term_to_add_eV": {"r²SCAN+rVV10": -0.05}}], "rate_constants": {"about": "log₁₀ of rates in s⁻¹ over one saddle at one site, by harmonic transition-state theory. Each takes its method's energies, and r²SCAN+rVV10's quantum vibrations of the atoms that the zero-point terms cover, with those under 50 cm⁻¹ raised to that. The spread is that of the methods with dispersion. It isn't the whole error, since tunnelling, other paths, anharmonic motion and the other atoms' entropy are left out. None is given where a barrier is too low for the theory, or from a molecule that the method binds by under 3kT. They haven't been checked against measurements, and aren't rates of growth or etching.", "tables": [{"of": "From the surface before the step over the saddle.", "rates": [{"celsius": 400, "log10_per_second": {"r²SCAN+rVV10": 3.3, "HSE06-D3(BJ)": 2.7, "rev-vdW-DF2": 5.1, "RPBE": 4.8}, "spread_in_decades": 2.4}, {"celsius": 600, "log10_per_second": {"r²SCAN+rVV10": 5.6, "HSE06-D3(BJ)": 5.1, "rev-vdW-DF2": 7.0, "RPBE": 6.8}, "spread_in_decades": 1.9}, {"celsius": 800, "log10_per_second": {"r²SCAN+rVV10": 7.0, "HSE06-D3(BJ)": 6.7, "rev-vdW-DF2": 8.2, "RPBE": 8.0}, "spread_in_decades": 1.5}, {"celsius": 1000, "log10_per_second": {"r²SCAN+rVV10": 8.0, "HSE06-D3(BJ)": 7.7, "rev-vdW-DF2": 9.0, "RPBE": 8.9}, "spread_in_decades": 1.3}]}]}, "notes": ["The search met a form of the surface 0.11 eV below the one that it began from, and energies count from the lower. A state that doesn't share that form may be too high by about as much."], "states": {"about": "All of these are r²SCAN+rVV10's, unless a key names another method. An atom's number is its place in the cell, and a bonded neighbour is any atom within about 1.3 times the sum of the covalent radii, which at a saddle can be a mere contact. Energies count from the surface before the step, with any arriving gas far away. An imaginary wavenumber is from DFT's curvature along a direction that the optimiser's model gave, so its size is a lower limit. Stiff vibrations are the harmonic ones above 1300 cm⁻¹, of the atoms around the reacting bonds alone. Bader's charges are left out where their basins were doubtful, and on a slab with covalent bonds between like atoms, where their signs can mislead. Löwdin's are on another scale, and are too positive by the electrons that their orbitals miss, as their mean shows. A slab's gap and edges are those of the whole thin slab at its k-points, surface states and underside included, so they aren't the material's own. Those points omit Γ, so they can overstate even the slab's gap, and serve only to compare states. Where a molecule has no bound empty level, its LUMO is a state of its box. The dipole is the whole cell's, and is positive where its positive end is on top.", "in_order": [{"state": "the surface before the step", "is": "a minimum", "energy_eV": 0.0, "lengths_Å": {"H145–H146": 3.89, "Ge11–H145": 1.53, "Ge15–H146": 1.54}, "stiff_vibrations_per_cm": [2030, 2075], "bonded_neighbours_Å": {"Ge11": "H145 1.53, Ge23 2.41, Ge27 2.41, Ge12 2.48", "Ge15": "H146 1.54, Ge27 2.42, Ge31 2.43, Ge16 2.57", "H145": "Ge11 1.53", "H146": "Ge15 1.54"}, "loewdin_charges_e": {"Ge11": 0.11, "Ge15": 0.08, "H145": -0.01, "H146": -0.03, "mean of all atoms": 0.04}, "gap_eV": {"r²SCAN+rVV10": 0.73, "HSE06-D3(BJ)": 1.09}, "band_edges_from_the_vacuum_eV": {"r²SCAN+rVV10": {"highest_filled": -5.04, "lowest_empty": -4.32}, "HSE06-D3(BJ)": {"highest_filled": -5.17, "lowest_empty": -4.07}}, "dipole_e_Å": 0.01}, {"state": "the path's start", "is": "a minimum", "energy_eV": 0.0, "lengths_Å": {"H145–H146": 3.89, "Ge11–H145": 1.53, "Ge15–H146": 1.54}, "stiff_vibrations_per_cm": [2030, 2075], "bonded_neighbours_Å": {"Ge11": "H145 1.53, Ge23 2.41, Ge27 2.41, Ge12 2.48", "Ge15": "H146 1.54, Ge27 2.42, Ge31 2.43, Ge16 2.57", "H145": "Ge11 1.53", "H146": "Ge15 1.54"}, "loewdin_charges_e": {"Ge11": 0.11, "Ge15": 0.08, "H145": -0.01, "H146": -0.03, "mean of all atoms": 0.04}, "gap_eV": {"r²SCAN+rVV10": 0.73, "HSE06-D3(BJ)": 1.09}, "dipole_e_Å": 0.01}, {"state": "the saddle", "is": "a saddle", "energy_eV": 1.41, "lengths_Å": {"H145–H146": 1.05, "Ge11–H145": 1.82, "Ge15–H146": 1.8}, "angles_deg": {"Ge11–H145–H146": 136, "Ge15–H146–H145": 129}, "imaginary_wavenumber_per_cm": 951, "bonded_neighbours_Å": {"Ge11": "H145 1.82, Ge27 2.41, Ge12 2.48, Ge23 2.48", "Ge15": "H146 1.80, Ge27 2.41, Ge31 2.48, Ge16 2.57", "H145": "Ge11 1.82", "H146": "Ge15 1.80"}, "loewdin_charges_e": {"Ge11": 0.0, "Ge15": 0.1, "H145": 0.04, "H146": -0.02, "mean of all atoms": 0.04}, "gap_eV": {"r²SCAN+rVV10": 0.75, "HSE06-D3(BJ)": 1.13}, "dipole_e_Å": 0.02}, {"state": "the path's end", "is": "a minimum", "energy_eV": 0.87, "lengths_Å": {"H145–H146": 0.75, "Ge11–H145": 3.93, "Ge15–H146": 2.86}, "stiff_vibrations_per_cm": [4342], "bonded_neighbours_Å": {"Ge11": "Ge27 2.50, Ge23 2.50, Ge12 2.52", "Ge15": "Ge31 2.41, Ge27 2.41, Ge16 2.52", "H145": "H146 0.75", "H146": "H145 0.75"}, "loewdin_charges_e": {"Ge11": -0.09, "Ge15": 0.23, "H145": 0.04, "H146": 0.05, "mean of all atoms": 0.04}, "gap_eV": {"r²SCAN+rVV10": 0.77, "HSE06-D3(BJ)": 1.15}, "dipole_e_Å": 0.03}, {"state": "the surface after the step", "is": "a minimum", "bonded_neighbours_Å": {"Ge11": "Ge23 2.50, Ge27 2.50, Ge12 2.52", "Ge15": "Ge31 2.40, Ge27 2.40, Ge16 2.52"}, "loewdin_charges_e": {"Ge11": -0.08, "Ge15": 0.23, "mean of all atoms": 0.04}, "gap_eV": {"r²SCAN+rVV10": 0.76, "HSE06-D3(BJ)": 1.14}, "band_edges_from_the_vacuum_eV": {"r²SCAN+rVV10": {"highest_filled": -5.04, "lowest_empty": -4.28}, "HSE06-D3(BJ)": {"highest_filled": -5.16, "lowest_empty": -4.02}}, "dipole_e_Å": 0.0}, {"state": "the leaving gas", "is": "a molecule of H₂", "lengths_Å": {"H145–H146": 0.74}, "stiff_vibrations_per_cm": [4432], "bonded_neighbours_Å": {"H145": "H146 0.74", "H146": "H145 0.74"}, "loewdin_charges_e": {"H145": 0.04, "H146": 0.04, "mean of all atoms": 0.04}, "homo_lumo_gap_eV": {"r²SCAN+rVV10": 10.91, "HSE06-D3(BJ)": 11.48}}]}, "structures": {"about": "Positions in Å of the reacting groups and the atoms that hold them, with the vacuum along +z. The slab is periodic in its plane, so two bonded atoms may be printed a cell apart. The minima and saddles are r²SCAN+rVV10's.", "the path's start": "Ge11 8.33 7.70 15.06; Ge12 10.77 7.72 14.64; Ge15 8.44 11.57 15.16; Ge16 10.97 11.56 15.56; Ge23 7.71 5.76 13.78; Ge27 7.74 9.68 13.81; Ge31 7.78 13.51 13.85; H145 7.97 7.64 16.55; H146 7.66 11.53 16.49", "the saddle": "Ge11 8.27 7.89 15.19; Ge12 10.68 7.75 14.62; Ge15 8.51 11.39 15.03; Ge16 11.03 11.51 15.56; Ge23 7.68 5.85 13.91; Ge27 7.80 9.61 13.57; Ge31 7.74 13.49 13.96; H145 7.97 9.23 16.38; H146 7.97 10.29 16.35", "the path's end": "Ge11 8.19 7.70 15.53; Ge12 10.56 7.69 14.68; Ge15 8.65 11.53 14.68; Ge16 11.03 11.53 15.54; Ge23 7.74 5.90 13.85; Ge27 7.74 9.47 13.83; Ge31 7.74 13.59 13.83; H145 7.21 11.15 17.11; H146 7.23 11.90 17.14"}, "run_times": ["relaxations with the learned potential PET-MAD and D3(BJ) (146 atoms): 53 s on 8 vCPUs (AMD EPYC).", "r²SCAN+rVV10 relaxation in our DFT code, with the learned potential PET-MAD choosing the steps, 7 runs (144 to 148 atoms): 57 to 344 s each on 16 vCPUs (AMD EPYC, Intel Xeon).", "r²SCAN+rVV10 single point in our DFT code, with a search for lower electronic states, 10 runs (144 to 146 atoms): 139 to 410 s each on 16 vCPUs (AMD EPYC, Intel Xeon).", "search for the step's paths with the learned potential PET-MAD and D3(BJ) (146 atoms): 689 s on 16 vCPUs (AMD EPYC).", "r²SCAN+rVV10 search for saddles and their ends in our DFT code, with the learned potential PET-MAD choosing the steps (146 atoms): 3,076 s on 16 vCPUs (AMD EPYC).", "r²SCAN+rVV10 relaxation of a molecule in our DFT code, with the learned potential PET-MAD choosing the steps (2 atoms): 25 s on 8 vCPUs (AMD EPYC).", "r²SCAN+rVV10 single point of a molecule in our DFT code, with a search for lower electronic states (2 atoms): 47 s on 8 vCPUs (Intel Xeon).", "rev-vdW-DF2 single point of a molecule in our DFT code, with a search for lower electronic states (2 atoms): 27 s on 8 vCPUs (Intel Xeon).", "RPBE single point of a molecule in our DFT code, with a search for lower electronic states (2 atoms): 11 s on 8 vCPUs (AMD EPYC).", "HSE06-D3(BJ) single point of a molecule in our DFT code, with a search for lower electronic states (2 atoms): 24 s on 8 vCPUs (Intel Xeon).", "rev-vdW-DF2 single point in our DFT code, with a search for lower electronic states (146 atoms): 271 s on 16 vCPUs (Intel Xeon).", "RPBE single point in our DFT code, with a search for lower electronic states (146 atoms): 171 s on 16 vCPUs (AMD EPYC).", "HSE06-D3(BJ) single point in our DFT code, with a search for lower electronic states (146 atoms): 796 s on 16 vCPUs (AMD EPYC).", "rev-vdW-DF2 single points on 4 structures in our DFT code, with a search for lower electronic states (146 atoms): 476 s on 16 vCPUs (AMD EPYC).", "RPBE single points on 4 structures in our DFT code, with a search for lower electronic states (146 atoms): 487 s on 16 vCPUs (Intel Xeon).", "HSE06-D3(BJ) single points on 4 structures in our DFT code, with a search for lower electronic states (146 atoms): 131 s on one H200.", "r²SCAN+rVV10 force constants by finite differences in our DFT code, 5 runs (144 to 146 atoms): 856 to 3,044 s each on 16 vCPUs (AMD EPYC, Intel Xeon).", "r²SCAN+rVV10 force constants by finite differences in our DFT code (2 atoms): 40 s on 8 vCPUs (AMD EPYC)."]}